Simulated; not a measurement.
{"material": "amorphous SiO₂/largely crystalline HfO₂ with an oxide layer of 75% Nb and 25% Mg", "family": "dipole layers between amorphous silica and largely crystalline hafnia", "design": {"dopant": "Mg", "codopant": "Nb", "share": 75}, "added_cations_1e14_per_cm2": {"Mg": 1.81, "Nb": 5.44}, "method": "Learned potentials made this structure. NEP89 quenched the two films, and PET-MAD relaxed them, and then, with every mass set to 25 u, melted the middle of the stack at 5000 K, held it at 3200 K for 4.5 ps, cooled it to 1400 K in 9 ps and then to 100 K, and relaxed it. r²SCAN at 500 eV (PAW, Γ point, dipole correction) then relaxed it for up to 12 steps, towards 0.12 eV/Å. Atoms tagged 0 stayed where the potentials put them, and those tagged 2 moved as one body. The undoped stacks' and crystalline oxides' values were calculated beforehand in the DFT code, with the same PAW files. A threshold shift is the vacuum step of a blank, which is the same stack with a layer of HfO₂, less this stack's.", "check_against_measurements": "This method missed its check: for six elements, differences between mean shifts were 0.32 V off, where 0.25 was allowed and predicting no change gives 0.44. That supports a large change's direction, and not its size. The other quantities are unchecked. No measured shift was compared for Nb.", "limits": "There is no silicon channel, gate metal or fixed charge, and the layer was put at the interface by hand. The potentials have no explicit long-range electrostatics. PET-MAD's energies favour large dipoles more than r²SCAN's do, so it probably exaggerates differences between layers. The slab's free faces can set its gap. The melt's height is fixed by an assumed volume for each oxide, which the added thickness mostly repeats.", "note": "This is one small glass. Its step scatters from glass to glass by 0.6 to 1.2 V, depending on the layer, so only the mean of many is a prediction. A state's shares are as the DFT code divides it among the atoms, and another division would give other shares.", "zero_of_the_shifts": "The blank only adds HfO₂ to HfO₂, which should shift nothing, yet its vacuum step lies 0.26 ± 0.05 V from that of the stack with no layer, for an unknown cause. So the zero of these shifts is unsure by about that much, and those from the blank were mostly more negative than the measured ones. This layer's mean shift is negative from the blank and positive from the stack with no layer, so the calculation doesn't show which way it moves a threshold.", "threshold_shift_of_all_cells_V": {"mean": -0.23, "standard_error": 0.07, "cells": 128, "mean_from_the_stack_with_no_layer": 0.035}, "r2SCAN": {"vacuum_step_hafnia_less_silica_eV": -1.37, "slab_gap_eV": 3.562, "highest_filled_state_shares": {"Si": 0.0, "O": 0.96, "Hf": 0.04, "Nb": 0.0, "Mg": 0.0}, "lowest_empty_state_shares": {"Si": 0.0, "O": 0.32, "Hf": 0.04, "Nb": 0.63, "Mg": 0.0}, "threshold_shift_V": -0.256, "largest_force_left_eV_per_angstrom": 0.098, "dopants": {"Mg": {"effective_coordination_number": 4.21, "oxygen_bond_angstrom": 2.003, "share_of_its_oxygens_on_Si": 0.56, "share_of_its_oxygens_on_Hf": 0.44}, "Nb": {"effective_coordination_number": 4.53, "oxygen_bond_angstrom": 1.903, "share_of_its_oxygens_on_Si": 0.16, "share_of_its_oxygens_on_Hf": 0.68}}, "Si_O_Si_bridges": 44, "oxygens_on_one_Si": 8, "O_O_bonds": 0}, "structure_from_the_learned_potentials": {"cell_angstrom": [10.5, 10.5, 29.0], "elements": "Si Si O O Si O O Si O Si Si Si O O O O Si Si O O O O Si O O O O O Si O Si O O O O O Si O Si O Si O O O O O O O O O Si O Si Si Si Si O Si O O O O O Si Si O O O O O O Si O O O O O O Hf O O O O O Hf O O Hf O Hf O O Hf O O O Hf Hf O Hf Hf O O Hf O O O O Hf Hf O Hf Hf Hf O O O O Hf O O O O O O O Hf O Hf Hf O O Hf O O O O Hf Hf Hf O Hf O O O Nb O Mg Nb O Mg Nb O O Nb Nb Nb O O O O O O O O O O O O", "tags": "1001111011100101110100101010010110101001110001111110100011100001001110101122122121122222211111211212222112122221212111122211111121222121212111221111111111111111111111111", "positions_angstrom": [[5.877, 3.262, 13.199], [10.06, 7.42, 6.143], [2.42, 7.739, 7.282], [3.736, 7.991, 9.577], [1.553, 0.837, 11.77], [0.577, 3.474, 9.263], [5.834, 6.286, 9.528], [6.4, 3.985, 6.69], [6.18, 0.048, 10.886], [5.332, 0.627, 14.846], [7.974, 3.083, 11.03], [7.18, 6.887, 5.837], [9.618, 8.591, 7.195], [10.08, 2.613, 18.08], [2.889, 2.609, 8.206], [0.754, 9.37, 9.532], [0.53, 3.33, 10.863], [7.214, 5.338, 9.226], [6.654, 5.325, 5.747], [1.92, 4.014, 11.458], [2.307, 5.9, 5.486], [6.117, 7.909, 5.106], [3.557, 4.424, 11.322], [0.992, 3.598, 6.68], [4.117, 4.029, 9.861], [8.722, 7.001, 5.277], [9.273, 8.97, 11.148], [6.251, 1.048, 8.254], [8.091, 9.01, 7.56], [4.493, 3.595, 12.379], [3.432, 8.661, 8.132], [2.368, 0.806, 10.372], [5.224, 10.234, 13.457], [0.709, 1.144, 8.127], [7.041, 4.223, 10.421], [4.889, 4.062, 7.259], [8.76, 8.482, 12.591], [2.571, 5.163, 7.96], [4.986, 8.916, 5.731], [1.568, 6.031, 14.315], [1.608, 0.146, 9.05], [8.88, 6.854, 12.734], [0.806, 8.001, 5.239], [0.138, 6.085, 6.904], [6.625, 2.439, 6.109], [7.353, 9.136, 12.898], [8.05, 1.728, 10.12], [5.58, 2.152, 14.336], [0.307, 1.814, 11.372], [8.512, 6.189, 9.467], [4.748, 7.078, 10.483], [2.778, 10.134, 8.125], [0.383, 8.715, 10.956], [1.266, 2.675, 8.015], [3.678, 4.028, 8.326], [6.469, 0.862, 6.629], [3.864, 6.021, 11.389], [5.965, 9.536, 12.163], [9.5, 3.918, 11.261], [7.447, 4.266, 7.889], [7.717, 10.283, 6.573], [4.834, 8.659, 7.338], [3.55, 8.438, 5.045], [7.076, 0.497, 9.576], [1.484, 5.181, 6.734], [7.299, 7.582, 7.323], [1.907, 1.239, 13.27], [7.844, 9.659, 9.035], [8.526, 8.548, 17.732], [5.354, 0.035, 5.704], [5.35, 8.144, 11.587], [2.321, 7.546, 5.667], [1.054, 9.845, 17.513], [5.078, 1.005, 19.949], [3.628, 4.291, 23.904], [6.073, 7.786, 23.952], [10.265, 0.264, 19.476], [6.392, 6.034, 22.14], [7.509, 0.786, 22.42], [4.24, 6.123, 15.094], [3.672, 6.03, 21.944], [8.015, 5.911, 18.37], [2.649, 7.847, 20.249], [8.926, 9.533, 21.943], [7.51, 4.285, 22.426], [8.88, 7.786, 23.9], [3.626, 0.786, 23.895], [2.261, 7.783, 22.421], [6.068, 0.781, 23.945], [0.937, 4.237, 18.492], [2.195, 2.516, 18.224], [6.238, 9.565, 18.787], [8.549, 9.486, 19.586], [8.374, 0.589, 17.875], [8.874, 0.788, 23.896], [1.346, 1.401, 15.96], [3.529, 5.943, 19.769], [10.174, 6.033, 23.529], [4.555, 2.046, 17.746], [2.261, 4.285, 22.426], [4.926, 9.531, 23.523], [6.391, 2.536, 22.137], [1.146, 9.534, 22.142], [6.361, 1.088, 18.168], [2.499, 0.572, 20.309], [6.072, 4.281, 23.955], [7.744, 0.858, 20.294], [8.92, 2.539, 21.943], [4.923, 6.032, 23.531], [2.258, 0.786, 22.424], [3.671, 2.542, 21.945], [9.286, 6.29, 19.914], [7.513, 7.783, 22.425], [3.601, 2.454, 19.74], [1.142, 6.033, 22.134], [5.231, 6.574, 19.125], [10.495, 7.795, 15.806], [10.292, 8.168, 19.873], [8.763, 2.667, 19.755], [8.878, 4.291, 23.901], [3.674, 9.531, 21.939], [1.141, 2.534, 22.134], [2.774, 5.272, 18.004], [4.744, 4.109, 19.809], [2.27, 4.212, 20.27], [10.079, 4.307, 20.005], [9.083, 6.835, 16.896], [7.175, 2.887, 18.473], [10.173, 9.533, 23.53], [6.355, 4.857, 18.835], [0.823, 7.781, 23.951], [0.817, 0.786, 23.953], [4.923, 2.534, 23.53], [7.628, 4.346, 20.381], [0.821, 4.282, 23.952], [3.375, 9.552, 18.383], [3.63, 7.784, 23.894], [1.339, 9.476, 19.477], [10.172, 2.534, 23.528], [4.54, 9.62, 19.957], [5.964, 4.698, 16.831], [0.765, 10.441, 14.37], [6.397, 9.532, 22.132], [8.92, 6.036, 21.943], [9.893, 8.881, 13.695], [3.109, 8.982, 16.474], [0.668, 7.187, 11.254], [6.682, 8.864, 16.846], [3.021, 2.174, 16.478], [2.16, 9.238, 14.839], [9.554, 6.083, 10.999], [10.2, 0.778, 17.321], [1.07, 9.791, 12.056], [7.166, 7.145, 15.86], [5.985, 5.746, 15.362], [10.38, 6.849, 14.245], [2.469, 5.468, 15.979], [9.675, 0.347, 15.589], [3.849, 0.628, 15.601], [9.304, 5.682, 15.133], [0.011, 6.091, 18.211], [2.438, 7.302, 16.699], [4.812, 8.595, 16.172], [7.19, 2.691, 12.397], [1.033, 4.402, 16.405], [6.327, 0.303, 16.114], [3.416, 3.715, 15.586], [6.408, 4.641, 13.887], [7.788, 7.742, 20.376]]}, "structure_after_r2SCAN": {"cell_angstrom": [10.5, 10.5, 29.0], "elements": "Si Si O O Si O O Si O Si Si Si O O O O Si Si O O O O Si O O O O O Si O Si O O O O O Si O Si O Si O O O O O O O O O Si O Si Si Si Si O Si O O O O O Si Si O O O O O O Si O O O O O O Hf O O O O O Hf O O Hf O Hf O O Hf O O O Hf Hf O Hf Hf O O Hf O O O O Hf Hf O Hf Hf Hf O O O O Hf O O O O O O O Hf O Hf Hf O O Hf O O O O Hf Hf Hf O Hf O O O Nb O Mg Nb O Mg Nb O O Nb Nb Nb O O O O O O O O O O O O", "tags": "1001111011100101110100101010010110101001110001111110100011100001001110101122122121122222211111211212222112122221212111122211111121222121212111221111111111111111111111111", "positions_angstrom": [[5.816, 3.053, 13.152], [10.06, 7.42, 6.143], [2.42, 7.739, 7.282], [3.72, 7.948, 9.56], [1.542, 0.777, 11.782], [0.576, 3.448, 9.278], [5.794, 6.208, 9.456], [6.4, 3.985, 6.69], [6.158, 0.011, 10.857], [5.202, 0.385, 14.76], [7.965, 3.036, 11.018], [7.18, 6.887, 5.837], [9.618, 8.591, 7.195], [9.907, 2.166, 18.006], [2.889, 2.609, 8.206], [0.736, 9.352, 9.498], [0.529, 3.288, 10.877], [7.2, 5.305, 9.219], [6.654, 5.325, 5.747], [1.918, 3.979, 11.451], [2.307, 5.9, 5.486], [6.117, 7.909, 5.106], [3.555, 4.358, 11.312], [0.992, 3.598, 6.68], [4.124, 3.99, 9.85], [8.722, 7.001, 5.277], [9.239, 8.879, 11.094], [6.251, 1.048, 8.254], [8.091, 9.01, 7.56], [4.449, 3.444, 12.331], [3.432, 8.661, 8.132], [2.348, 0.768, 10.379], [5.11, 10.018, 13.364], [0.709, 1.144, 8.127], [7.048, 4.195, 10.422], [4.889, 4.062, 7.259], [8.719, 8.366, 12.528], [2.571, 5.163, 7.96], [4.986, 8.916, 5.731], [1.372, 5.71, 14.267], [1.595, 0.132, 9.044], [8.783, 6.732, 12.628], [0.806, 8.001, 5.239], [0.138, 6.085, 6.904], [6.625, 2.439, 6.109], [7.348, 9.096, 12.85], [8.066, 1.695, 10.088], [5.509, 1.905, 14.25], [0.311, 1.785, 11.415], [8.482, 6.18, 9.426], [4.736, 7.003, 10.432], [2.778, 10.134, 8.125], [0.348, 8.657, 10.902], [1.266, 2.675, 8.015], [3.678, 4.028, 8.326], [6.469, 0.862, 6.629], [3.882, 5.953, 11.378], [5.958, 9.442, 12.09], [9.49, 3.866, 11.256], [7.447, 4.266, 7.889], [7.717, 10.283, 6.573], [4.834, 8.659, 7.338], [3.55, 8.438, 5.045], [7.07, 0.479, 9.568], [1.484, 5.181, 6.734], [7.299, 7.582, 7.323], [1.935, 1.091, 13.286], [7.842, 9.648, 9.03], [8.35, 8.121, 17.666], [5.354, 0.035, 5.704], [5.421, 8.043, 11.485], [2.321, 7.546, 5.667], [0.855, 9.439, 17.436], [4.849, 0.518, 19.868], [3.418, 3.821, 23.813], [5.864, 7.316, 23.861], [10.049, -0.191, 19.411], [6.183, 5.564, 22.049], [7.3, 0.316, 22.329], [4.007, 5.797, 15.038], [3.462, 5.56, 21.853], [7.824, 5.469, 18.272], [2.475, 7.407, 20.151], [8.717, 9.063, 21.852], [7.301, 3.815, 22.335], [8.671, 7.316, 23.81], [3.417, 0.316, 23.804], [2.052, 7.313, 22.331], [5.859, 0.311, 23.854], [0.744, 3.803, 18.402], [2.027, 2.116, 18.151], [6.045, 9.121, 18.683], [8.348, 9.03, 19.503], [8.175, 0.152, 17.788], [8.665, 0.318, 23.805], [1.202, 1.019, 15.931], [3.341, 5.49, 19.69], [9.965, 5.563, 23.438], [4.372, 1.644, 17.682], [2.052, 3.815, 22.335], [4.717, 9.061, 23.432], [6.182, 2.066, 22.047], [0.937, 9.064, 22.051], [6.162, 0.674, 18.126], [2.26, 0.136, 20.227], [5.862, 3.811, 23.864], [7.516, 0.416, 20.19], [8.711, 2.069, 21.853], [4.714, 5.562, 23.44], [2.049, 0.316, 22.333], [3.462, 2.072, 21.854], [9.088, 5.843, 19.829], [7.303, 7.313, 22.334], [3.403, 1.996, 19.666], [0.933, 5.563, 22.044], [5.041, 6.148, 19.071], [10.274, 7.492, 15.775], [10.102, 7.704, 19.798], [8.58, 2.21, 19.667], [8.669, 3.821, 23.81], [3.465, 9.061, 21.848], [0.932, 2.064, 22.043], [2.557, 4.894, 17.918], [4.543, 3.668, 19.715], [2.068, 3.767, 20.181], [9.882, 3.86, 19.909], [8.894, 6.412, 16.807], [7.003, 2.458, 18.378], [9.964, 9.063, 23.44], [6.165, 4.424, 18.762], [0.614, 7.311, 23.86], [0.608, 0.316, 23.862], [4.714, 2.064, 23.439], [7.433, 3.889, 20.294], [0.612, 3.812, 23.861], [3.176, 9.141, 18.297], [3.421, 7.314, 23.803], [1.131, 9.039, 19.402], [9.963, 2.064, 23.437], [4.353, 9.117, 19.86], [5.737, 4.32, 16.77], [0.694, 10.25, 14.295], [6.188, 9.062, 22.041], [8.711, 5.566, 21.852], [9.864, 8.677, 13.634], [2.913, 8.609, 16.387], [0.657, 7.13, 11.164], [6.511, 8.513, 16.745], [2.868, 1.846, 16.4], [1.975, 8.926, 14.75], [9.552, 6.032, 10.916], [9.993, 0.345, 17.229], [0.993, 9.741, 12.016], [6.965, 6.799, 15.812], [5.754, 5.434, 15.35], [10.226, 6.613, 14.191], [2.269, 5.098, 15.9], [9.516, 0.043, 15.476], [3.707, 0.346, 15.474], [9.132, 5.394, 14.991], [-0.187, 5.651, 18.104], [2.227, 6.94, 16.62], [4.621, 8.248, 16.081], [7.155, 2.568, 12.344], [0.882, 3.939, 16.298], [6.158, -0.026, 16.026], [3.286, 3.382, 15.511], [6.307, 4.419, 13.878], [7.584, 7.274, 20.281]]}, "run_times": ["melt and quench of 2 cells with the learned potential PET-MAD, 64 runs (169 atoms): 3,470 to 7,090 s each on 4 vCPUs (AMD EPYC, Intel Xeon).", "r²SCAN relaxation, 128 runs (169 atoms): 114 to 1,054 s each on 16 vCPUs (AMD EPYC, Intel Xeon).", "HSE06 single point, 4 runs (169 atoms): 475 to 845 s each on 16 vCPUs (AMD EPYC, Intel Xeon)."]}